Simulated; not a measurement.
{"material": "amorphous Al₀.₆Be₀.₄O₁.₁₁N₀.₁₂ on 4H-SiC", "family": "amorphous insulators on GaN and silicon carbide", "design": {"channel": "4H-SiC", "host": "Al", "guest": "Be", "share": 0.4, "nitrogen": 0.1}, "what": "one periodic stack of amorphous Al₀.₆Be₀.₄O₁.₁₁N₀.₁₂ and 4H-SiC(0001), with two interfaces", "formula": "Al34Be23C120H24N8O74Si120", "method": "Quenched from the melt with the learned potential PET-MAD, and partly relaxed in r²SCAN with the channel's inner planes held. The barriers use this stack's line-up, HSE06 edges for the channel, and dielectric-dependent PBE0 edges for the vibrating glass. The channel is two mirrored halves, whose backs are capped with hydrogen and face each other across a gap.", "check_against_measurements": {"summary": "Barriers for holes were compared with 18 photoemission values from three groups, mostly of simple oxides on GaN. A change of insulator within one group's values was 0.63 eV off, against 1.03 eV for predicting no change, but among the metal oxides alone it was hardly better than predicting no change. Barriers for electrons failed the same check (1.6 eV off, no better than no change), and oxynitrides, the interface's own dipole and the other properties are unchecked.", "properties": {"barrier for holes": {"bar": "missed, with an error in a change of 0.63 eV, where 0.5 was allowed and predicting no change gives 1.03", "least_change_taken_as_resolved": "0.65 eV"}}, "failed": {"barrier for electrons": "an error in a change of 1.63 eV, against a bar of 0.50 and 1.60 for predicting no change"}}, "known_limit": "Against 12 measured cases on GaN and SiC, ten of this method's conduction edges were within about 0.8 eV, as often high as low. MgO's was about 3 eV too low, and that of an oxide of Al and Ti 1.5 eV too high. So a change in the barrier for electrons between insulators was no better than predicting none.", "caveats": ["By our own rule, a cell is partly crystallised if its cations' strongest Bragg peak is over half a perfect crystal's. Glassy ones have 0.15 to 0.4 of it, and some lie between.", "The hybrid's gaps of these glasses can miss those of real films by about 2 eV either way. Silica's is 9.9 eV against a measured 8.9 (Afanas'ev and Stesmans, 2000), and MgO's barriers on GaN are 2.3 eV for holes and 0.1 for electrons, against a measured 1.2 and 2.8 (Supardan and colleagues, 2019)."], "against_photoemission": "This very pair wasn't compared. In the check's Al₂O₃ on 4H-SiC, the insulator's conduction edge over the channel's valence edge is 0.82 eV below one group's measured value, and the barrier for holes is 0.71 eV above one group's measured value. Nitrogen moves the valence edge, and this design may miss by another amount.", "quench_ps": 13.8, "partly_crystallised": false, "strongest_bragg_peak_of_the_cations": 0.201, "barriers_ev": {"electrons": 1.108, "holes": 2.614}, "r2scan_gap_at_one_k_point_ev": 2.086, "largest_force_left_ev_angstrom": 0.086, "structure_from_learned_potential": {"lattice_angstrom": [[9.228, 5.328, 0.0], [-9.228, 5.328, 0.0], [0.0, 0.0, 45.269]], "sites_fractional": [["Si", 0.9986, 0.4946, 0.605], ["Si", 0.1626, 0.8293, 0.6066], ["Si", 0.9987, 0.9936, 0.6037], ["Si", 0.1563, 0.3218, 0.6046], ["Si", 0.3276, 0.6592, 0.6044], ["Si", 0.3265, 0.1649, 0.6068], ["Si", 0.4982, 0.4928, 0.6057], ["Si", 0.6581, 0.8228, 0.6035], ["Si", 0.4937, 0.9946, 0.6057], ["Si", 0.6639, 0.3294, 0.6064], ["Si", 0.8291, 0.6635, 0.6053], ["Si", 0.8291, 0.1604, 0.6056], ["C", 0.1635, 0.6619, 0.5918], ["C", 0.3288, 0.9972, 0.5925], ["C", 0.1618, 0.1615, 0.59], ["C", 0.3289, 0.4922, 0.5929], ["C", 0.4935, 0.8272, 0.5909], ["C", 0.4987, 0.3285, 0.592], ["C", 0.6615, 0.6596, 0.5906], ["C", 0.828, 0.9925, 0.5921], ["C", 0.6628, 0.1626, 0.5925], ["C", 0.8316, 0.4956, 0.5927], ["C", 0.9968, 0.8269, 0.5911], ["C", 0.9948, 0.3284, 0.5909], ["Si", 0.1661, 0.666, 0.5497], ["Si", 0.3323, 0.9998, 0.5504], ["Si", 0.1663, 0.1659, 0.5493], ["Si", 0.3327, 0.4985, 0.55], ["Si", 0.4985, 0.8322, 0.5494], ["Si", 0.4999, 0.3323, 0.5501], ["Si", 0.6658, 0.6654, 0.5493], ["Si", 0.8325, 0.9989, 0.5498], ["Si", 0.6657, 0.1663, 0.5502], ["Si", 0.8329, 0.499, 0.5501], ["Si", 0.9998, 0.8324, 0.5497], ["Si", 0.999, 0.3324, 0.5495], ["C", 0.1667, 0.5, 0.536], ["C", 0.3333, 0.8333, 0.536], ["C", 0.1667, 1.0, 0.536], ["C", 0.3333, 0.3333, 0.536], ["C", 0.5, 0.6667, 0.536], ["C", 0.5, 0.1667, 0.536], ["C", 0.6667, 0.5, 0.536], ["C", 0.8333, 0.8333, 0.536], ["C", 0.6667, 1.0, 0.536], ["C", 0.8333, 0.3333, 0.536], ["C", 0.0, 0.6667, 0.536], ["C", 0.0, 0.1667, 0.536], ["Si", 0.1667, 0.5, 0.4941], ["Si", 0.3333, 0.8333, 0.4941], ["Si", 0.1667, 1.0, 0.4941], ["Si", 0.3333, 0.3333, 0.4941], ["Si", 0.5, 0.6667, 0.4941], ["Si", 0.5, 0.1667, 0.4941], ["Si", 0.6667, 0.5, 0.4941], ["Si", 0.8333, 0.8333, 0.4941], ["Si", 0.6667, 1.0, 0.4941], ["Si", 0.8333, 0.3333, 0.4941], ["Si", 0.0, 0.6667, 0.4941], ["Si", 0.0, 0.1667, 0.4941], ["C", 0.1667, 0.6667, 0.4802], ["C", 0.3333, 0.0, 0.4802], ["C", 0.1667, 0.1667, 0.4802], ["C", 0.3333, 0.5, 0.4802], ["C", 0.5, 0.8333, 0.4802], ["C", 0.5, 0.3333, 0.4802], ["C", 0.6667, 0.6667, 0.4802], ["C", 0.8333, 0.0, 0.4802], ["C", 0.6667, 0.1667, 0.4802], ["C", 0.8333, 0.5, 0.4802], ["C", 0.0, 0.8333, 0.4802], ["C", 0.0, 0.3333, 0.4802], ["Si", 0.1667, 0.6667, 0.4385], ["Si", 0.3333, 0.0, 0.4385], ["Si", 0.1667, 0.1667, 0.4385], ["Si", 0.3333, 0.5, 0.4385], ["Si", 0.5, 0.8333, 0.4385], ["Si", 0.5, 0.3333, 0.4385], ["Si", 0.6667, 0.6667, 0.4385], ["Si", 0.8333, 0.0, 0.4385], ["Si", 0.6667, 0.1667, 0.4385], ["Si", 0.8333, 0.5, 0.4385], ["Si", 0.0, 0.8333, 0.4385], ["Si", 0.0, 0.3333, 0.4385], ["C", 1.0, 0.5, 0.4247], ["C", 0.1667, 0.8333, 0.4247], ["C", 0.0, 0.0, 0.4247], ["C", 0.1667, 0.3333, 0.4247], ["C", 0.3333, 0.6667, 0.4247], ["C", 0.3333, 0.1667, 0.4247], ["C", 0.5, 0.5, 0.4247], ["C", 0.6667, 0.8333, 0.4247], ["C", 0.5, 1.0, 0.4247], ["C", 0.6667, 0.3333, 0.4247], ["C", 0.8333, 0.6667, 0.4247], ["C", 0.8333, 0.1667, 0.4247], ["Si", 1.0, 0.5, 0.3829], ["Si", 0.1667, 0.8333, 0.3829], ["Si", 0.0, 0.0, 0.3829], ["Si", 0.1667, 0.3333, 0.3829], ["Si", 0.3333, 0.6667, 0.3829], ["Si", 0.3333, 0.1667, 0.3829], ["Si", 0.5, 0.5, 0.3829], ["Si", 0.6667, 0.8333, 0.3829], ["Si", 0.5, 1.0, 0.3829], ["Si", 0.6667, 0.3333, 0.3829], ["Si", 0.8333, 0.6667, 0.3829], ["Si", 0.8333, 0.1667, 0.3829], ["C", 0.1667, 0.6667, 0.369], ["C", 0.3333, 0.0, 0.369], ["C", 0.1667, 0.1667, 0.369], ["C", 0.3333, 0.5, 0.369], ["C", 0.5, 0.8333, 0.369], ["C", 0.5, 0.3333, 0.369], ["C", 0.6667, 0.6667, 0.369], ["C", 0.8333, 0.0, 0.369], ["C", 0.6667, 0.1667, 0.369], ["C", 0.8333, 0.5, 0.369], ["C", 0.0, 0.8333, 0.369], ["C", 0.0, 0.3333, 0.369], ["H", 0.1667, 0.6667, 0.3453], ["H", 0.3333, 0.0, 0.3453], ["H", 0.1667, 0.1667, 0.3453], ["H", 0.3333, 0.5, 0.3453], ["H", 0.5, 0.8333, 0.3453], ["H", 0.5, 0.3333, 0.3453], ["H", 0.6667, 0.6667, 0.3453], ["H", 0.8333, 0.0, 0.3453], ["H", 0.6667, 0.1667, 0.3453], ["H", 0.8333, 0.5, 0.3453], ["H", 0.0, 0.8333, 0.3453], ["H", 0.0, 0.3333, 0.3453], ["Si", 0.008, 0.5083, 0.9984], ["Si", 0.1656, 0.8424, 0.001], ["Si", 0.0063, 0.0113, 0.0039], ["Si", 0.173, 0.3388, 0.0007], ["Si", 0.3366, 0.6787, 0.9977], ["Si", 0.3411, 0.1803, 0.0014], ["Si", 0.5087, 0.5116, 0.0015], ["Si", 0.6698, 0.8419, 0.9981], ["Si", 0.507, 0.0095, 0.9945], ["Si", 0.6675, 0.3445, 0.0009], ["Si", 0.8397, 0.6827, 0.997], ["Si", 0.8399, 0.1811, 0.9993], ["C", 0.1692, 0.6743, 0.0134], ["C", 0.3389, 0.0084, 0.0119], ["C", 0.1737, 0.1764, 0.016], ["C", 0.3375, 0.5096, 0.0123], ["C", 0.5034, 0.8423, 0.0119], ["C", 0.5045, 0.3433, 0.0157], ["C", 0.6728, 0.6781, 0.014], ["C", 0.8352, 0.0105, 0.0128], ["C", 0.6708, 0.1756, 0.0125], ["C", 0.8401, 0.5104, 0.0114], ["C", 0.0018, 0.8415, 0.0152], ["C", 0.0064, 0.3424, 0.0133], ["Si", 0.1669, 0.6676, 0.0553], ["Si", 0.335, 0.0013, 0.0547], ["Si", 0.1683, 0.1684, 0.0567], ["Si", 0.3341, 0.5022, 0.0551], ["Si", 0.5004, 0.835, 0.0544], ["Si", 0.5008, 0.3348, 0.0565], ["Si", 0.6681, 0.669, 0.0554], ["Si", 0.8324, 0.0015, 0.0553], ["Si", 0.6669, 0.1673, 0.0548], ["Si", 0.835, 0.5024, 0.0546], ["Si", 0.9997, 0.8337, 0.0561], ["Si", 0.0007, 0.3349, 0.0556], ["C", 0.1667, 0.5, 0.0694], ["C", 0.3333, 0.8333, 0.0694], ["C", 0.1667, 1.0, 0.0694], ["C", 0.3333, 0.3333, 0.0694], ["C", 0.5, 0.6667, 0.0694], ["C", 0.5, 0.1667, 0.0694], ["C", 0.6667, 0.5, 0.0694], ["C", 0.8333, 0.8333, 0.0694], ["C", 0.6667, 1.0, 0.0694], ["C", 0.8333, 0.3333, 0.0694], ["C", 0.0, 0.6667, 0.0694], ["C", 0.0, 0.1667, 0.0694], ["Si", 0.1667, 0.5, 0.1112], ["Si", 0.3333, 0.8333, 0.1112], ["Si", 0.1667, 1.0, 0.1112], ["Si", 0.3333, 0.3333, 0.1112], ["Si", 0.5, 0.6667, 0.1112], ["Si", 0.5, 0.1667, 0.1112], ["Si", 0.6667, 0.5, 0.1112], ["Si", 0.8333, 0.8333, 0.1112], ["Si", 0.6667, 1.0, 0.1112], ["Si", 0.8333, 0.3333, 0.1112], ["Si", 0.0, 0.6667, 0.1112], ["Si", 0.0, 0.1667, 0.1112], ["C", 0.1667, 0.6667, 0.1252], ["C", 0.3333, 0.0, 0.1252], ["C", 0.1667, 0.1667, 0.1252], ["C", 0.3333, 0.5, 0.1252], ["C", 0.5, 0.8333, 0.1252], ["C", 0.5, 0.3333, 0.1252], ["C", 0.6667, 0.6667, 0.1252], ["C", 0.8333, 0.0, 0.1252], ["C", 0.6667, 0.1667, 0.1252], ["C", 0.8333, 0.5, 0.1252], ["C", 0.0, 0.8333, 0.1252], ["C", 0.0, 0.3333, 0.1252], ["Si", 0.1667, 0.6667, 0.1669], ["Si", 0.3333, 0.0, 0.1669], ["Si", 0.1667, 0.1667, 0.1669], ["Si", 0.3333, 0.5, 0.1669], ["Si", 0.5, 0.8333, 0.1669], ["Si", 0.5, 0.3333, 0.1669], ["Si", 0.6667, 0.6667, 0.1669], ["Si", 0.8333, 0.0, 0.1669], ["Si", 0.6667, 0.1667, 0.1669], ["Si", 0.8333, 0.5, 0.1669], ["Si", 0.0, 0.8333, 0.1669], ["Si", 0.0, 0.3333, 0.1669], ["C", 1.0, 0.5, 0.1806], ["C", 0.1667, 0.8333, 0.1806], ["C", 0.0, 0.0, 0.1806], ["C", 0.1667, 0.3333, 0.1806], ["C", 0.3333, 0.6667, 0.1806], ["C", 0.3333, 0.1667, 0.1806], ["C", 0.5, 0.5, 0.1806], ["C", 0.6667, 0.8333, 0.1806], ["C", 0.5, 1.0, 0.1806], ["C", 0.6667, 0.3333, 0.1806], ["C", 0.8333, 0.6667, 0.1806], ["C", 0.8333, 0.1667, 0.1806], ["Si", 1.0, 0.5, 0.2225], ["Si", 0.1667, 0.8333, 0.2225], ["Si", 0.0, 0.0, 0.2225], ["Si", 0.1667, 0.3333, 0.2225], ["Si", 0.3333, 0.6667, 0.2225], ["Si", 0.3333, 0.1667, 0.2225], ["Si", 0.5, 0.5, 0.2225], ["Si", 0.6667, 0.8333, 0.2225], ["Si", 0.5, 1.0, 0.2225], ["Si", 0.6667, 0.3333, 0.2225], ["Si", 0.8333, 0.6667, 0.2225], ["Si", 0.8333, 0.1667, 0.2225], ["C", 0.1667, 0.6667, 0.2364], ["C", 0.3333, 0.0, 0.2364], ["C", 0.1667, 0.1667, 0.2364], ["C", 0.3333, 0.5, 0.2364], ["C", 0.5, 0.8333, 0.2364], ["C", 0.5, 0.3333, 0.2364], ["C", 0.6667, 0.6667, 0.2364], ["C", 0.8333, 0.0, 0.2364], ["C", 0.6667, 0.1667, 0.2364], ["C", 0.8333, 0.5, 0.2364], ["C", 0.0, 0.8333, 0.2364], ["C", 0.0, 0.3333, 0.2364], ["H", 0.1667, 0.6667, 0.26], ["H", 0.3333, 0.0, 0.26], ["H", 0.1667, 0.1667, 0.26], ["H", 0.3333, 0.5, 0.26], ["H", 0.5, 0.8333, 0.26], ["H", 0.5, 0.3333, 0.26], ["H", 0.6667, 0.6667, 0.26], ["H", 0.8333, 0.0, 0.26], ["H", 0.6667, 0.1667, 0.26], ["H", 0.8333, 0.5, 0.26], ["H", 0.0, 0.8333, 0.26], ["H", 0.0, 0.3333, 0.26], ["Al", 0.6322, 0.9867, 0.8653], ["O", 0.302, 0.0988, 0.8236], ["O", 0.1602, 0.3161, 0.9643], ["O", 0.8682, 0.5356, 0.6935], ["Be", 0.4615, 0.9266, 0.7766], ["Al", 0.4902, 0.8249, 0.6569], ["O", 0.7231, 0.591, 0.8417], ["O", 0.9005, 0.1063, 0.7965], ["Al", 0.1721, 0.2839, 0.7606], ["O", 0.0567, 0.2478, 0.9115], ["Al", 0.8445, 0.6931, 0.7751], ["O", 0.6156, 0.9577, 0.9045], ["Al", 0.3545, 0.8033, 0.8324], ["O", 0.4094, 0.0598, 0.9042], ["O", 0.7674, 0.2641, 0.7607], ["O", 0.1509, 0.0391, 0.9256], ["Be", 0.1216, 0.6531, 0.722], ["O", 0.0251, 0.2525, 0.7375], ["O", 0.4747, 0.281, 0.6994], ["N", 0.8389, 0.7081, 0.9599], ["Al", 0.4829, 0.3172, 0.6618], ["Be", 0.2383, 0.9866, 0.9028], ["Al", 0.7757, 0.1064, 0.7703], ["Al", 0.6855, 0.2109, 0.9476], ["Be", 0.9433, 0.0839, 0.7267], ["O", 0.2814, 0.2981, 0.7304], ["O", 0.9915, 0.9957, 0.7464], ["O", 0.1529, 0.0061, 0.8752], ["O", 0.4685, 0.5327, 0.8713], ["O", 0.8762, 0.4436, 0.835], ["O", 0.3908, 0.7429, 0.8726], ["N", 0.7701, 0.7922, 0.7931], ["O", 0.0332, 0.498, 0.7368], ["O", 0.3248, 0.8589, 0.7954], ["N", 0.3179, 0.1885, 0.6434], ["Al", 0.965, 0.2303, 0.6695], ["N", 0.715, 0.8897, 0.8453], ["O", 0.1397, 0.8282, 0.9649], ["Al", 0.5322, 0.2496, 0.899], ["O", 0.6713, 0.8336, 0.9619], ["Be", 0.7856, 0.5104, 0.8227], ["O", 0.6295, 0.2475, 0.8124], ["O", 0.1543, 0.8164, 0.6418], ["O", 0.7772, 0.1601, 0.8492], ["O", 0.1543, 0.4151, 0.6914], ["O", 0.4002, 0.3912, 0.8163], ["Al", 0.9747, 0.9451, 0.6765], ["O", 0.8904, 0.7138, 0.7381], ["N", 0.4338, 0.6809, 0.8204], ["Be", 0.1082, 0.5112, 0.7686], ["Be", 0.5881, 0.423, 0.7127], ["Al", 0.6936, 0.8624, 0.9226], ["O", 0.9907, 0.9514, 0.8288], ["O", 0.1721, 0.6844, 0.6895], ["O", 0.8536, 0.2196, 0.9613], ["O", 0.1681, 0.1662, 0.7873], ["O", 0.2089, 0.4496, 0.7777], ["Be", 0.5245, 0.5286, 0.9036], ["O", 0.8835, 0.9304, 0.914], ["O", 0.1294, 0.2993, 0.6407], ["Be", 0.1589, 0.168, 0.6533], ["N", 0.5339, 0.0315, 0.9575], ["Al", 0.8349, 0.4046, 0.6669], ["O", 0.1815, 0.7818, 0.7431], ["O", 0.5266, 0.2919, 0.8608], ["O", 0.0034, 0.4863, 0.6429], ["Be", 0.3289, 0.214, 0.797], ["O", 0.769, 0.0256, 0.7345], ["Be", 0.4538, 0.66, 0.8574], ["Al", 0.0467, 0.074, 0.896], ["Al", 0.0841, 0.3438, 0.8761], ["O", 0.7993, 0.8125, 0.6845], ["Al", 0.8834, 0.0755, 0.836], ["O", 0.3198, 0.6897, 0.9619], ["N", 0.0433, 0.1303, 0.6886], ["O", 0.622, 0.6739, 0.9179], ["Al", 0.2113, 0.6793, 0.884], ["Be", 0.3628, 0.2066, 0.7343], ["O", 0.6888, 0.2532, 0.9108], ["Al", 0.8079, 0.7878, 0.8336], ["Be", 0.4996, 0.3598, 0.9515], ["O", 0.2633, 0.0351, 0.7317], ["O", 0.1893, 0.7795, 0.9116], ["O", 0.5182, 0.8208, 0.6932], ["O", 0.0447, 0.8366, 0.7812], ["Be", 0.1673, 0.2753, 0.7069], ["O", 0.6434, 0.3381, 0.9646], ["O", 0.446, 0.2454, 0.7694], ["Be", 0.184, 0.1489, 0.9528], ["Al", 0.6664, 0.6651, 0.661], ["Al", 0.1734, 0.7007, 0.9468], ["O", 0.4935, 0.9735, 0.6412], ["O", 0.6378, 0.5607, 0.6941], ["Al", 0.4738, 0.142, 0.8351], ["Al", 0.9922, 0.9884, 0.7875], ["Al", 0.8305, 0.6753, 0.7025], ["O", 0.1662, 0.7085, 0.847], ["O", 0.021, 0.0057, 0.6395], ["Al", 0.1718, 0.5517, 0.6668], ["O", 0.8337, 0.1639, 0.6412], ["Al", 0.979, 0.8806, 0.9437], ["Al", 0.5287, 0.4504, 0.8457], ["O", 0.3449, 0.2148, 0.9654], ["O", 0.6827, 0.4148, 0.7371], ["Be", 0.1298, 0.7906, 0.6742], ["O", 0.1462, 0.437, 0.8383], ["Be", 0.1554, 0.022, 0.8419], ["N", 0.8701, 0.2983, 0.6946], ["O", 0.4983, 0.3781, 0.9165], ["Al", 0.6404, 0.3296, 0.7741], ["O", 0.5165, 0.4951, 0.6427], ["O", 0.8122, 0.6642, 0.6407], ["O", 0.6657, 0.3392, 0.6445], ["O", 0.0363, 0.508, 0.96], ["O", 0.0296, 0.0307, 0.9682], ["Al", 0.0746, 0.8886, 0.7379], ["Al", 0.0344, 0.3396, 0.9427], ["O", 0.6251, 0.7913, 0.6401], ["Be", 0.0251, 0.3695, 0.7156], ["O", 0.0484, 0.8465, 0.6942], ["Al", 0.6203, 0.8177, 0.8069], ["Al", 0.5951, 0.9334, 0.7217], ["O", 0.0271, 0.1655, 0.8619], ["Al", 0.303, 0.4873, 0.8126], ["Be", 0.1615, 0.7755, 0.7814], ["O", 0.3262, 0.659, 0.6426], ["O", 0.7663, 0.5146, 0.7894], ["Be", 0.7637, 0.2789, 0.8328], ["Be", 0.6688, 0.656, 0.9506], ["Be", 0.5012, 0.9999, 0.9222], ["Al", 0.0621, 0.5429, 0.8282], ["O", 0.6121, 0.9579, 0.7866], ["O", 0.0883, 0.6036, 0.7915], ["O", 0.1124, 0.4981, 0.8955], ["O", 0.4689, 0.9534, 0.7422], ["O", 0.4834, 0.9866, 0.8458], ["Al", 0.8274, 0.3886, 0.7268], ["O", 0.532, 0.512, 0.9656], ["Be", 0.3195, 0.9341, 0.7362]]}, "structure_after_r2scan": {"lattice_angstrom": [[9.228, 5.328, 0.0], [-9.228, 5.328, 0.0], [0.0, 0.0, 45.269]], "sites_fractional": [["Si", 0.9977, 0.4917, 0.6054], ["Si", 0.1619, 0.8264, 0.6071], ["Si", 0.9976, 0.9906, 0.6038], ["Si", 0.155, 0.3188, 0.605], ["Si", 0.3262, 0.6559, 0.6048], ["Si", 0.3256, 0.1622, 0.6068], ["Si", 0.4974, 0.4906, 0.6058], ["Si", 0.6577, 0.8204, 0.604], ["Si", 0.4935, 0.9918, 0.606], ["Si", 0.6633, 0.3266, 0.6061], ["Si", 0.8282, 0.661, 0.6056], ["Si", 0.8281, 0.1584, 0.6056], ["C", 0.1625, 0.6595, 0.5922], ["C", 0.3284, 0.9945, 0.5928], ["C", 0.1604, 0.1589, 0.5902], ["C", 0.3277, 0.4895, 0.5931], ["C", 0.493, 0.8244, 0.5912], ["C", 0.4981, 0.3266, 0.5919], ["C", 0.6612, 0.658, 0.5907], ["C", 0.8273, 0.9904, 0.5923], ["C", 0.6619, 0.1599, 0.5924], ["C", 0.8313, 0.4938, 0.5929], ["C", 0.9962, 0.8245, 0.5914], ["C", 0.9943, 0.3263, 0.591], ["Si", 0.1659, 0.6656, 0.55], ["Si", 0.3322, 0.9992, 0.5506], ["Si", 0.1658, 0.1654, 0.5494], ["Si", 0.3324, 0.4979, 0.5502], ["Si", 0.4983, 0.8317, 0.5496], ["Si", 0.5, 0.332, 0.5501], ["Si", 0.6658, 0.6651, 0.5495], ["Si", 0.8323, 0.9984, 0.5499], ["Si", 0.6655, 0.1658, 0.5502], ["Si", 0.8331, 0.4989, 0.5502], ["Si", 0.9997, 0.8319, 0.5499], ["Si", 0.999, 0.3322, 0.5496], ["C", 0.1667, 0.5, 0.536], ["C", 0.3333, 0.8333, 0.536], ["C", 0.1667, 1.0, 0.536], ["C", 0.3333, 0.3333, 0.536], ["C", 0.5, 0.6667, 0.536], ["C", 0.5, 0.1667, 0.536], ["C", 0.6667, 0.5, 0.536], ["C", 0.8333, 0.8333, 0.536], ["C", 0.6667, 1.0, 0.536], ["C", 0.8333, 0.3333, 0.536], ["C", 0.0, 0.6667, 0.536], ["C", 0.0, 0.1667, 0.536], ["Si", 0.1667, 0.5, 0.4941], ["Si", 0.3333, 0.8333, 0.4941], ["Si", 0.1667, 1.0, 0.4941], ["Si", 0.3333, 0.3333, 0.4941], ["Si", 0.5, 0.6667, 0.4941], ["Si", 0.5, 0.1667, 0.4941], ["Si", 0.6667, 0.5, 0.4941], ["Si", 0.8333, 0.8333, 0.4941], ["Si", 0.6667, 1.0, 0.4941], ["Si", 0.8333, 0.3333, 0.4941], ["Si", 0.0, 0.6667, 0.4941], ["Si", 0.0, 0.1667, 0.4941], ["C", 0.1667, 0.6667, 0.4802], ["C", 0.3333, 0.0, 0.4802], ["C", 0.1667, 0.1667, 0.4802], ["C", 0.3333, 0.5, 0.4802], ["C", 0.5, 0.8333, 0.4802], ["C", 0.5, 0.3333, 0.4802], ["C", 0.6667, 0.6667, 0.4802], ["C", 0.8333, 0.0, 0.4802], ["C", 0.6667, 0.1667, 0.4802], ["C", 0.8333, 0.5, 0.4802], ["C", 0.0, 0.8333, 0.4802], ["C", 0.0, 0.3333, 0.4802], ["Si", 0.1667, 0.6667, 0.4385], ["Si", 0.3333, 0.0, 0.4385], ["Si", 0.1667, 0.1667, 0.4385], ["Si", 0.3333, 0.5, 0.4385], ["Si", 0.5, 0.8333, 0.4385], ["Si", 0.5, 0.3333, 0.4385], ["Si", 0.6667, 0.6667, 0.4385], ["Si", 0.8333, 0.0, 0.4385], ["Si", 0.6667, 0.1667, 0.4385], ["Si", 0.8333, 0.5, 0.4385], ["Si", 0.0, 0.8333, 0.4385], ["Si", 0.0, 0.3333, 0.4385], ["C", 1.0, 0.5, 0.4247], ["C", 0.1667, 0.8333, 0.4247], ["C", 0.0, 0.0, 0.4247], ["C", 0.1667, 0.3333, 0.4247], ["C", 0.3333, 0.6667, 0.4247], ["C", 0.3333, 0.1667, 0.4247], ["C", 0.5, 0.5, 0.4247], ["C", 0.6667, 0.8333, 0.4247], ["C", 0.5, 1.0, 0.4247], ["C", 0.6667, 0.3333, 0.4247], ["C", 0.8333, 0.6667, 0.4247], ["C", 0.8333, 0.1667, 0.4247], ["Si", 1.0, 0.5, 0.3829], ["Si", 0.1667, 0.8333, 0.3829], ["Si", 0.0, 0.0, 0.3829], ["Si", 0.1667, 0.3333, 0.3829], ["Si", 0.3333, 0.6667, 0.3829], ["Si", 0.3333, 0.1667, 0.3829], ["Si", 0.5, 0.5, 0.3829], ["Si", 0.6667, 0.8333, 0.3829], ["Si", 0.5, 1.0, 0.3829], ["Si", 0.6667, 0.3333, 0.3829], ["Si", 0.8333, 0.6667, 0.3829], ["Si", 0.8333, 0.1667, 0.3829], ["C", 0.1667, 0.6667, 0.369], ["C", 0.3333, 0.0, 0.369], ["C", 0.1667, 0.1667, 0.369], ["C", 0.3333, 0.5, 0.369], ["C", 0.5, 0.8333, 0.369], ["C", 0.5, 0.3333, 0.369], ["C", 0.6667, 0.6667, 0.369], ["C", 0.8333, 0.0, 0.369], ["C", 0.6667, 0.1667, 0.369], ["C", 0.8333, 0.5, 0.369], ["C", 0.0, 0.8333, 0.369], ["C", 0.0, 0.3333, 0.369], ["H", 0.1667, 0.6667, 0.3453], ["H", 0.3333, 0.0, 0.3453], ["H", 0.1667, 0.1667, 0.3453], ["H", 0.3333, 0.5, 0.3453], ["H", 0.5, 0.8333, 0.3453], ["H", 0.5, 0.3333, 0.3453], ["H", 0.6667, 0.6667, 0.3453], ["H", 0.8333, 0.0, 0.3453], ["H", 0.6667, 0.1667, 0.3453], ["H", 0.8333, 0.5, 0.3453], ["H", 0.0, 0.8333, 0.3453], ["H", 0.0, 0.3333, 0.3453], ["Si", 0.0065, 0.5057, 0.9988], ["Si", 0.1647, 0.8398, 0.0016], ["Si", 0.0071, 0.0101, 0.0033], ["Si", 0.1725, 0.341, 0.0004], ["Si", 0.3369, 0.677, 0.9984], ["Si", 0.339, 0.177, 0.0017], ["Si", 0.5069, 0.5077, 0.0016], ["Si", 0.6688, 0.8379, 0.9981], ["Si", 0.5081, 0.007, 0.995], ["Si", 0.6671, 0.341, 0.0012], ["Si", 0.8379, 0.6775, 0.9979], ["Si", 0.8421, 0.1803, 0.9989], ["C", 0.1686, 0.6725, 0.0138], ["C", 0.3382, 0.0062, 0.012], ["C", 0.1727, 0.1762, 0.0156], ["C", 0.3383, 0.509, 0.0128], ["C", 0.5041, 0.8404, 0.0122], ["C", 0.5034, 0.34, 0.0157], ["C", 0.6713, 0.6747, 0.0142], ["C", 0.8358, 0.0083, 0.0121], ["C", 0.6718, 0.1737, 0.0126], ["C", 0.8387, 0.5072, 0.0119], ["C", 0.0012, 0.8401, 0.0154], ["C", 0.0056, 0.3411, 0.0138], ["Si", 0.1667, 0.6671, 0.0554], ["Si", 0.3348, 0.0008, 0.0548], ["Si", 0.168, 0.1685, 0.0564], ["Si", 0.3343, 0.502, 0.0551], ["Si", 0.5005, 0.8345, 0.0544], ["Si", 0.5004, 0.3342, 0.0565], ["Si", 0.6676, 0.6683, 0.0554], ["Si", 0.8326, 0.0012, 0.055], ["Si", 0.6674, 0.1671, 0.0548], ["Si", 0.8347, 0.5015, 0.0548], ["Si", 0.9995, 0.8335, 0.0562], ["Si", 0.0004, 0.3346, 0.0555], ["C", 0.1667, 0.5, 0.0694], ["C", 0.3333, 0.8333, 0.0694], ["C", 0.1667, 1.0, 0.0694], ["C", 0.3333, 0.3333, 0.0694], ["C", 0.5, 0.6667, 0.0694], ["C", 0.5, 0.1667, 0.0694], ["C", 0.6667, 0.5, 0.0694], ["C", 0.8333, 0.8333, 0.0694], ["C", 0.6667, 1.0, 0.0694], ["C", 0.8333, 0.3333, 0.0694], ["C", 0.0, 0.6667, 0.0694], ["C", 0.0, 0.1667, 0.0694], ["Si", 0.1667, 0.5, 0.1112], ["Si", 0.3333, 0.8333, 0.1112], ["Si", 0.1667, 1.0, 0.1112], ["Si", 0.3333, 0.3333, 0.1112], ["Si", 0.5, 0.6667, 0.1112], ["Si", 0.5, 0.1667, 0.1112], ["Si", 0.6667, 0.5, 0.1112], ["Si", 0.8333, 0.8333, 0.1112], ["Si", 0.6667, 1.0, 0.1112], ["Si", 0.8333, 0.3333, 0.1112], ["Si", 0.0, 0.6667, 0.1112], ["Si", 0.0, 0.1667, 0.1112], ["C", 0.1667, 0.6667, 0.1252], ["C", 0.3333, 0.0, 0.1252], ["C", 0.1667, 0.1667, 0.1252], ["C", 0.3333, 0.5, 0.1252], ["C", 0.5, 0.8333, 0.1252], ["C", 0.5, 0.3333, 0.1252], ["C", 0.6667, 0.6667, 0.1252], ["C", 0.8333, 0.0, 0.1252], ["C", 0.6667, 0.1667, 0.1252], ["C", 0.8333, 0.5, 0.1252], ["C", 0.0, 0.8333, 0.1252], ["C", 0.0, 0.3333, 0.1252], ["Si", 0.1667, 0.6667, 0.1669], ["Si", 0.3333, 0.0, 0.1669], ["Si", 0.1667, 0.1667, 0.1669], ["Si", 0.3333, 0.5, 0.1669], ["Si", 0.5, 0.8333, 0.1669], ["Si", 0.5, 0.3333, 0.1669], ["Si", 0.6667, 0.6667, 0.1669], ["Si", 0.8333, 0.0, 0.1669], ["Si", 0.6667, 0.1667, 0.1669], ["Si", 0.8333, 0.5, 0.1669], ["Si", 0.0, 0.8333, 0.1669], ["Si", 0.0, 0.3333, 0.1669], ["C", 1.0, 0.5, 0.1806], ["C", 0.1667, 0.8333, 0.1806], ["C", 0.0, 0.0, 0.1806], ["C", 0.1667, 0.3333, 0.1806], ["C", 0.3333, 0.6667, 0.1806], ["C", 0.3333, 0.1667, 0.1806], ["C", 0.5, 0.5, 0.1806], ["C", 0.6667, 0.8333, 0.1806], ["C", 0.5, 1.0, 0.1806], ["C", 0.6667, 0.3333, 0.1806], ["C", 0.8333, 0.6667, 0.1806], ["C", 0.8333, 0.1667, 0.1806], ["Si", 1.0, 0.5, 0.2225], ["Si", 0.1667, 0.8333, 0.2225], ["Si", 0.0, 0.0, 0.2225], ["Si", 0.1667, 0.3333, 0.2225], ["Si", 0.3333, 0.6667, 0.2225], ["Si", 0.3333, 0.1667, 0.2225], ["Si", 0.5, 0.5, 0.2225], ["Si", 0.6667, 0.8333, 0.2225], ["Si", 0.5, 1.0, 0.2225], ["Si", 0.6667, 0.3333, 0.2225], ["Si", 0.8333, 0.6667, 0.2225], ["Si", 0.8333, 0.1667, 0.2225], ["C", 0.1667, 0.6667, 0.2364], ["C", 0.3333, 0.0, 0.2364], ["C", 0.1667, 0.1667, 0.2364], ["C", 0.3333, 0.5, 0.2364], ["C", 0.5, 0.8333, 0.2364], ["C", 0.5, 0.3333, 0.2364], ["C", 0.6667, 0.6667, 0.2364], ["C", 0.8333, 0.0, 0.2364], ["C", 0.6667, 0.1667, 0.2364], ["C", 0.8333, 0.5, 0.2364], ["C", 0.0, 0.8333, 0.2364], ["C", 0.0, 0.3333, 0.2364], ["H", 0.1667, 0.6667, 0.26], ["H", 0.3333, 0.0, 0.26], ["H", 0.1667, 0.1667, 0.26], ["H", 0.3333, 0.5, 0.26], ["H", 0.5, 0.8333, 0.26], ["H", 0.5, 0.3333, 0.26], ["H", 0.6667, 0.6667, 0.26], ["H", 0.8333, 0.0, 0.26], ["H", 0.6667, 0.1667, 0.26], ["H", 0.8333, 0.5, 0.26], ["H", 0.0, 0.8333, 0.26], ["H", 0.0, 0.3333, 0.26], ["Al", 0.627, 0.9654, 0.866], ["O", 0.2951, 0.0748, 0.8242], ["O", 0.1643, 0.3343, 0.9646], ["O", 0.858, 0.5148, 0.6939], ["Be", 0.453, 0.903, 0.7782], ["Al", 0.4872, 0.8195, 0.6569], ["O", 0.7159, 0.5672, 0.8422], ["O", 0.8925, 0.0836, 0.7973], ["Al", 0.1606, 0.2609, 0.7619], ["O", 0.0683, 0.2263, 0.9124], ["Al", 0.8345, 0.669, 0.7753], ["O", 0.6118, 0.9382, 0.9051], ["Al", 0.3439, 0.7767, 0.834], ["O", 0.4064, 0.0386, 0.9046], ["O", 0.7588, 0.2421, 0.7612], ["O", 0.1498, 0.0096, 0.9254], ["Be", 0.1141, 0.633, 0.7225], ["O", 0.0128, 0.2313, 0.7395], ["O", 0.4739, 0.2703, 0.6981], ["N", 0.8353, 0.6973, 0.9608], ["Al", 0.483, 0.3116, 0.6612], ["Be", 0.2337, 0.9566, 0.9025], ["Al", 0.7684, 0.0855, 0.7712], ["Al", 0.6881, 0.2051, 0.9479], ["Be", 0.9359, 0.0659, 0.7281], ["O", 0.2743, 0.2781, 0.7322], ["O", 0.9835, 0.975, 0.747], ["O", 0.1483, 0.9815, 0.8751], ["O", 0.4639, 0.5101, 0.8722], ["O", 0.8677, 0.4193, 0.8361], ["O", 0.3775, 0.7113, 0.8747], ["N", 0.7618, 0.7683, 0.7939], ["O", 0.0264, 0.4788, 0.7378], ["O", 0.3151, 0.834, 0.7969], ["N", 0.3163, 0.1863, 0.6432], ["Al", 0.9603, 0.2143, 0.6697], ["N", 0.7077, 0.8664, 0.8461], ["O", 0.1354, 0.8222, 0.9655], ["Al", 0.527, 0.2291, 0.8995], ["O", 0.6676, 0.8236, 0.962], ["Be", 0.7786, 0.4869, 0.8233], ["O", 0.6214, 0.2229, 0.8131], ["O", 0.154, 0.8127, 0.6424], ["O", 0.7694, 0.1369, 0.8499], ["O", 0.1575, 0.4039, 0.6936], ["O", 0.3908, 0.3671, 0.8176], ["Al", 0.9746, 0.9335, 0.6766], ["O", 0.8831, 0.6932, 0.7384], ["N", 0.4257, 0.6579, 0.822], ["Be", 0.097, 0.4875, 0.7698], ["Be", 0.5854, 0.4084, 0.7123], ["Al", 0.6932, 0.8465, 0.923], ["O", 0.9826, 0.9274, 0.8294], ["O", 0.1644, 0.6664, 0.69], ["O", 0.8583, 0.2208, 0.961], ["O", 0.1598, 0.1425, 0.7881], ["O", 0.1973, 0.4254, 0.7796], ["Be", 0.5234, 0.5111, 0.9043], ["O", 0.8826, 0.9126, 0.9147], ["O", 0.1266, 0.2946, 0.6414], ["Be", 0.1581, 0.1614, 0.6532], ["N", 0.5375, 0.0263, 0.9581], ["Al", 0.8318, 0.3873, 0.6668], ["O", 0.1739, 0.7601, 0.7442], ["O", 0.5184, 0.2673, 0.8613], ["O", 0.0027, 0.4795, 0.6434], ["Be", 0.3201, 0.1906, 0.7982], ["O", 0.7604, 0.0043, 0.7353], ["Be", 0.4454, 0.635, 0.8589], ["Al", 0.0449, 0.0506, 0.8964], ["Al", 0.082, 0.3177, 0.8776], ["O", 0.7982, 0.8035, 0.6852], ["Al", 0.8753, 0.0516, 0.8368], ["O", 0.32, 0.6896, 0.9627], ["N", 0.0447, 0.1194, 0.689], ["O", 0.6208, 0.6578, 0.9181], ["Al", 0.2, 0.6497, 0.8864], ["Be", 0.3512, 0.184, 0.7382], ["O", 0.686, 0.2373, 0.9108], ["Al", 0.8001, 0.7644, 0.8341], ["Be", 0.4997, 0.3495, 0.9519], ["O", 0.2553, 0.0142, 0.7336], ["O", 0.1808, 0.7597, 0.9121], ["O", 0.5096, 0.8104, 0.6934], ["O", 0.0354, 0.8134, 0.7818], ["Be", 0.173, 0.2639, 0.7065], ["O", 0.6428, 0.3308, 0.9648], ["O", 0.4383, 0.2233, 0.7707], ["Be", 0.189, 0.117, 0.9515], ["Al", 0.6642, 0.6589, 0.6615], ["Al", 0.1695, 0.6936, 0.9484], ["O", 0.494, 0.9703, 0.6416], ["O", 0.6348, 0.551, 0.6946], ["Al", 0.466, 0.1161, 0.8359], ["Al", 0.9826, 0.9645, 0.7882], ["Al", 0.8285, 0.6615, 0.7021], ["O", 0.1553, 0.6794, 0.8493], ["O", 0.0188, 0.0005, 0.6398], ["Al", 0.1708, 0.536, 0.6674], ["O", 0.8313, 0.1636, 0.6413], ["Al", 0.9787, 0.8638, 0.9447], ["Al", 0.5214, 0.4262, 0.8466], ["O", 0.3431, 0.2048, 0.9651], ["O", 0.6742, 0.3938, 0.7376], ["Be", 0.1253, 0.7744, 0.6744], ["O", 0.1414, 0.4159, 0.8412], ["Be", 0.1477, 0.9969, 0.8419], ["N", 0.8699, 0.2835, 0.695], ["O", 0.4976, 0.3614, 0.9168], ["Al", 0.6334, 0.3071, 0.7745], ["O", 0.5161, 0.4912, 0.6428], ["O", 0.8111, 0.6612, 0.6411], ["O", 0.6647, 0.3324, 0.6442], ["O", 0.0335, 0.5087, 0.9607], ["O", 0.0354, 0.024, 0.9675], ["Al", 0.0656, 0.867, 0.7388], ["Al", 0.0439, 0.3438, 0.94], ["O", 0.6241, 0.7875, 0.6406], ["Be", 0.0217, 0.3506, 0.7169], ["O", 0.0421, 0.8285, 0.6946], ["Al", 0.6119, 0.794, 0.8079], ["Al", 0.5874, 0.9192, 0.7222], ["O", 0.0179, 0.1407, 0.8627], ["Al", 0.2958, 0.4646, 0.814], ["Be", 0.1523, 0.7519, 0.7825], ["O", 0.3241, 0.6523, 0.643], ["O", 0.7592, 0.4911, 0.79], ["Be", 0.7551, 0.2548, 0.8336], ["Be", 0.6674, 0.6412, 0.9508], ["Be", 0.503, 0.9859, 0.9233], ["Al", 0.0533, 0.5174, 0.8295], ["O", 0.6046, 0.9356, 0.7878], ["O", 0.0796, 0.5803, 0.793], ["O", 0.0992, 0.4655, 0.9004], ["O", 0.4609, 0.9333, 0.7439], ["O", 0.4743, 0.9598, 0.847], ["Al", 0.8205, 0.3702, 0.7268], ["O", 0.5299, 0.5018, 0.9658], ["Be", 0.311, 0.9121, 0.7374]]}, "definitions": "The barrier for holes is the channel's valence edge less the insulator's, and that for electrons is the insulator's conduction edge less the channel's. By our own rule, the glass's valence edge passes over one filled level for every 20 anions, which in oxides usually puts it 0.2 to 0.7 eV under the highest, and with nitrogen can put it further. Its conduction edge passes over up to as many empty levels that are spread over fewer than ten atoms.", "run_times": ["r²SCAN and HSE06 on the channel's crystal (8 atoms): 8 s on 16 vCPUs (Intel Xeon).", "melt, quench and vibrations of the glass with PET-MAD, 6 runs (134 atoms): 3,129 to 3,821 s each on 4 vCPUs (AMD EPYC).", "r²SCAN relaxation of the glass in the DFT code, 6 runs (134 atoms): 123 to 584 s each on 16 vCPUs (Intel Xeon).", "levels of the glass in the DFT code, once with HSE06 and twice with dielectric-dependent PBE0, 6 runs (134 atoms): 179 to 458 s each on 16 vCPUs (Intel Xeon).", "melt and quench of the insulator on the channel with PET-MAD, 10 runs (307 atoms): 661 to 3,464 s each on 16 vCPUs (AMD EPYC, Intel Xeon).", "r²SCAN relaxation of the stack in the DFT code, 10 runs (403 atoms): 183 to 529 s each on 16 vCPUs (Intel Xeon)."]}